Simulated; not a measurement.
{"formula": "Sr5Pb4", "space_group": "Pnma", "property": "magnetic ground state among collinear orders", "method": {"name": "r²SCAN", "program": "dft", "known_error": "On metals with no moment on V to Ni or in an f shell in our tests, it told rightly whether a magnet has a net moment or is an antiferromagnet in 4 of 7, gave moments to 7 of 18 that have no magnetic order, and made weak magnets' moments several times too large. Its competing phases and elements may have used any of our builds. Put on one zero, their energies agreed within 0.13 meV per atom in nine of ten, but about one magnetic run in fifty ended in another state."}, "notes": ["The moments are spins alone, and a site's is that within a sphere whose radius is about 0.4 of its atom's shortest bond.", "A label such as Sr1 counts that element's sites, in the structure's order.", "The values with spin–orbit coupling rest on a further run, with no atom moved and the spins started along c. All the others leave it out."], "caution": "Some of these results are doubtful; see the notes after them.", "structure": {"cell": {"a": 8.539, "b": 17.548, "c": 9.039}, "sites": [["Sr", "4c", 0.1515, 0.25, 0.0066], ["Sr", "8d", -0.0156, 0.0954, 0.3179], ["Sr", "8d", 0.1783, 0.621, 0.1704], ["Pb", "4c", 0.0249, 0.25, 0.608], ["Pb", "4c", 0.2679, 0.25, 0.3648], ["Pb", "8d", 0.1607, 0.0415, 0.9732]], "relaxed_in": "r²SCAN", "starting_structure": "a calculated one from the Materials Project"}, "values": {"magnetic_order": "ferromagnetic", "kind_of_order_is_decided_in_this_method": false, "net_moment_μB_per_formula_unit": 0.87, "magnetisation_T": 0.03, "site_moments_μB": {"Sr1": 0.07, "Pb1": 0.09, "Pb2": 0.1}, "spin_polarisation_at_fermi_level_percent": -13, "with_spin_orbit": {"net_spin_moment_μB_per_formula_unit": 0.15}, "without_it_on_the_same_k_points": {"net_spin_moment_μB_per_formula_unit": 0.87}, "list_of_orders": [{"order": "parallel spins", "energy_meV_per_magnetic_atom": 0}, {"order": "no moments", "energy_meV_per_magnetic_atom": 11.3}]}, "ground_state": {"method": "r²SCAN", "program": "dft", "energy_above_hull_meV_per_atom": 29}, "notes_on_the_results": {"notes": ["By their coarse meshes of k-points, the list's energies can be several meV off.", "The polarisation is averaged over about 0.1 eV, and is negative since it favours the minority spin.", "The magnetic order is undecided, since a rougher run with opposed spins, which are slight within the atomic spheres, ended near or below parallel spins and wasn't followed up. The values are for the lowest of the other states. DFT often gives a metal weak moments that the real one lacks, so this one's may not be real.", "No state is clearly lower than this one, of those found from nine collinear starts. The list's distances and energies, per magnetic atom, are from rougher runs with fewer k-points, on the structure relaxed from parallel spins. With the two compared states relaxed and with the full k-points, the best other state lies 9.6 meV per magnetic atom higher. Most of the moment lies outside the spheres of the atoms that count as magnetic, so these energies aren't couplings between those atoms' spins. One rougher run, whose opposed spins are slight within the atomic spheres, ended 1.0 meV per magnetic atom above parallel spins, and isn't counted among the other states. So parallel spins may lead by less or not at all. The atoms that count as magnetic here are 1/5 of the Sr and half of the Pb.", "Spin–orbit coupling takes the ground state's density of states at the Fermi level from 0.70 to 0.85 per eV per atom. So large a change may come from a sharp peak, and is then unreliable."]}}